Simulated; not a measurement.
{"formula": "WSF4", "space_group": "Pca2_1", "property": "point defect", "of": {"defect": "F vacancy", "site": ["F", "4a", 0.2444, 0.2842, 0.8976]}, "method": {"name": "r²SCAN+rVV10 supercell at one k-point, searched from several starting structures in PBEsol, corrected for its size, and set against HSE06's band edges", "program": "VASP 6.6.1, with our DFT code for the band edges and the permittivity, and pydefect 0.10.1 for the correction", "known_error": "Seven anion vacancies' levels were 0.6 eV from measured ones on average; formation energies were 0.5 eV off for Schottky and Frenkel pairs, nearly all in halides, and a like calculation of neutral oxygen vacancies was 0.8 eV off."}, "notes": ["Only the nearest neighbours are listed, so longer bonds may be left out.", "The remaining notes are on the crystal's structure and ground state.", "The gap of a halide in r²SCAN+rVV10 is typically 25 to 35% too narrow, by our tests.", "With spin–orbit coupling a gap in r²SCAN+rVV10 is usually too narrow, so it needn't be nearer the real one than the gap without."], "caution": "Some of these results are doubtful; see the notes after them.", "structure": {"cell": {"a": 16.775, "b": 5.157, "c": 9.569}, "sites": [["W", "4a", 0.1241, 0.1507, 0], ["W", "4a", 0.1546, 0.4611, 0.3905], ["S", "4a", 0.0182, 0.0269, 0.0933], ["S", "4a", 0.1396, 0.559, 0.6008], ["F", "4a", 0.0628, 0.5908, 0.3106], ["F", "4a", 0.0985, 0.4795, 0.9361], ["F", "4a", 0.1111, 0.1308, 0.3829], ["F", "4a", 0.1148, 0.0233, 0.8211], ["F", "4a", 0.173, 0.3358, 0.1537], ["F", "4a", 0.2133, 0.7316, 0.3186], ["F", "4a", 0.1945, 0.8896, 0.0465], ["F", "4a", 0.2444, 0.2842, 0.8976]], "relaxed_in": "r²SCAN+rVV10", "starting_structure": "a measured one from the Crystallography Open Database"}, "values": {"stable_charges": null, "transition_levels": null, "formation_energy_with_fermi_level_at_valence_band_top_eV": null, "formation_energy_with_fermi_level_in_mid_gap_eV": null}, "ground_state": {"method": "r²SCAN+rVV10", "program": "our DFT code", "energy_above_hull_meV_per_atom": 46, "magnetic_order": "none"}, "notes_on_the_results": {"notes": ["Charges from +1 to −3 were calculated, in a supercell of 96 atoms whose images lie 10.3 Å apart. There, at one mean-value k-point, away from Γ, VASP relaxed 19 defect structures with PBEsol, and then, with r²SCAN+rVV10, the best at each charge that the defect held. A relaxation stops, often at its first step in the second functional, once it is predicted to gain under 4 meV more in the first or 8 meV in the second, and that gain is counted. One that runs out of steps may have up to 50 meV left. The size correction (after Kumagai and Oba) uses a static permittivity taken as 3.8 to 5.0 by axis. In our DFT code's perturbation theory with r²SCAN a polar vibration is too near zero in frequency to fix the permittivity, and that vibration is taken as real and very soft. Of three sites it is on the one that is lowest at a charge of +1, by 0.58 and 0.67 eV in PBEsol. Its other charges were started only there, and on another site its levels may differ. Of the eight sites that F has, only three were calculated.", "The band edges are HSE06's, by our DFT code, 4.2 eV apart. Aligned by the mean electrostatic potential, HSE06's valence-band top lies 0.50 eV below r²SCAN+rVV10's, and its conduction-band bottom 0.44 eV above r²SCAN+rVV10's, whose gap is 3.24 eV with the supercell's settings. These values leave out spin–orbit coupling, which narrows the ground state's gap by 0.13 eV. Unless it is said below, a deep level stays put while those edges move, so its depth changes by that edge's shift.", "The defect's levels aren't settled, since at a charge of −2 a run didn't finish or didn't settle, and at a charge of 0 and −1 the whole cell rearranged. Started from the same rearrangement, the perfect supercell gains nothing that matters in PBEsol, so the rearrangement is the defect's own, and reaches too far for this cell.", "The study goes on without counting those runs of the defect, so none of the numbers below is settled. That leaves no calculated state at a charge of −1 and −2, though one there may be stable. It may lie far lower, so any formation energy below may be far too high, and any charge beyond those that were calculated is a guess. As the Fermi level rises through the gap, the defect's charge goes from +1 to 0. (+1/0) lies 3.10 eV above the valence-band top and 1.07 eV below the conduction-band bottom. A missing state could only deepen the donor level.", "At a charge of +1, one F atom nearby moves 1.9 Å towards the site, and then has 1 W at 1.85 Å, while 3 other F atoms move 1.4 to 1.5 Å. At a charge of 0, with one unpaired electron and 81% of the atoms' spin on one W, one F atom nearby moves 1.7 Å, to lie between two empty sites, and then has 1 W at 1.92 Å, while one other F atom moves 0.9 Å towards the site.", "Formation energy, not settled: 1.23 eV with the Fermi level in mid-gap (−0.86 eV at the valence-band top and 2.24 eV at the conduction-band bottom), under the conditions of growth that favour the defect most, with a chemical potential, counted from the element at 0 K, of −2.93 eV for F, in equilibrium with elemental S, solid WF₆ from the Materials Project and solid WS₂ from the Materials Project. Where the energy is below zero, the defect would form until it had moved the Fermi level. These energies put the crystal 46 meV per atom above its competing phases of other formulas, so it is taken as level with them, which narrows the chemical potentials' range or fixes them.", "At a charge of 0 the defect can capture a hole from the valence-band top, which frees 3.10 eV. Its luminescence isn't settled, since its levels aren't, so these numbers are only for information. The atoms then rearrange, by 19.8 amu^½ Å in mass-weighted distance, and give 1.32 eV to phonons, so the emission peaks at 1.78 eV. Of that relaxation, 0.17 eV is the correction for the cell's size, mostly for the ions' polarisation beyond it. The motion and its forces are only those within the cell. An atom moves by 1.5 Å or more, so that distance is too long if a like site lies nearer. By the forces that set off that motion, the phonons' mean energy is 37 meV, and so the Huang–Rhys factor is 36. That makes the band 0.52 eV wide at half its height in the cold, and 0.66 eV at 300 K. The two states' parabolas cross 0.60 eV up, which is the classical barrier to capture without light. Any error in HSE06's gap passes into these energies.", "At a charge of 0, −1 and −2 at least one starting structure didn't settle, or rearranged the whole cell, and is left out.", "These further numbers aren't settled. States at a charge of 0 and −1 aren't counted, since the whole cell rearranged. If they are counted, then by r²SCAN+rVV10's own states, at +1, 0 and −1, (+1/0) lies 1.09 eV below the conduction-band bottom, and the uncounted state at a charge of −1 misses being stable by 0.31 eV. A carrier in a wide orbital is counted from its band edge there, and moves with it from r²SCAN to HSE06. The energy of so spread an electron depends on the cell. At its one k-point, the perfect crystal's lowest empty level lies 0.00 eV above the conduction-band bottom.", "The remaining notes are on the crystal's structure and ground state.", "Its volume ends 6% smaller and its cell's b ends 6% shorter than in the measured structure from which it began. The calculation leaves out thermal and zero-point expansion.", "The ground state's band edges weren't searched for again with spin–orbit coupling, so its gap with that may be too wide."]}, "run_times": {"this_property": ["Our DFT code, r²SCAN single point (48 atoms, 12 k-points): 36 s on 4 vCPUs (AMD EPYC).", "Our DFT code, r²SCAN single point (48 atoms, 60 k-points): 34 s on 16 vCPUs (AMD EPYC).", "Our DFT code, r²SCAN single point with band energies, 3 runs (48 atoms): from 19 s (12 k-points, bands at 9 k-points) to 34 s (12 k-points, bands at 38 k-points) on 16 vCPUs (AMD EPYC), summing to 81 s.", "Our DFT code, HSE06 single point with band energies (48 atoms, 6 k-points, bands at 2 k-points): 3.7 min on 32 vCPUs (AMD EPYC).", "Our DFT code, r²SCAN DFPT Γ-point phonons, permittivity and Born charges with their ground state (48 atoms, 12 k-points, further k-points of its own for the field's response): 4.4 min on 16 vCPUs (AMD EPYC).", "pydefect, finite-size charge corrections, 19 runs: 2 to 4 s each on 4 vCPUs (AMD EPYC), summing to 51 s.", "Its runs, timed or not, include those on the perfect crystal, and any on an element, but not those behind its hull of competing phases."]}}